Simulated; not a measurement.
{"formula": "Y8NiSn2", "space_group": "C2/m", "property": "plasma frequency and Fermi velocity", "method": {"name": "r²SCAN", "program": "The DFT code and BoltzTraP2 26.3.1", "known_error": "In our tests on 28 metals, its plasma frequencies missed the measured ones by 13% in the median and were mostly too high, most of all in the magnets Fe and FeSn, at 1.7 and 2.6 times the measured."}, "notes": ["BoltzTraP2 interpolated the bands from 516 irreducible k-points. The sums over the Fermi surface are at 300 K, without spin–orbit coupling. The plasma frequency is Drude's, unscreened. All electrons are taken to have one mean free path λ, which isn't calculated. Correlations that make electrons heavier are left out."], "values": {"plasma_frequency_eV": 1.62, "rms_fermi_velocity_1e5_m_per_s": 2.02, "resistivity_times_mean_free_path_1e-16_ohm_m2": 39.8, "lowest_plasma_frequency_eV": 1.35, "highest_plasma_frequency_eV": 1.88, "resistivity_times_mean_free_path_along_best_axis_1e-16_ohm_m2": 31.2, "resistivity_times_mean_free_path_along_worst_axis_1e-16_ohm_m2": 53.3}, "structure": {"cell": {"a": 19.062, "b": 4.847, "c": 6.846, "beta": 101.66}, "sites": [["Y", "4i", 0.0923, 0, 0.4832], ["Y", "4i", 0.1421, 0, 0.0129], ["Y", "4i", 0.2811, 0, 0.6749], ["Y", "4i", 0.4872, 0, 0.2156], ["Ni", "2a", 0, 0, 0], ["Sn", "4i", 0.3194, 0, 0.2378]], "relaxed_in": "r²SCAN", "starting_structure": "a calculated one from the Alexandria database"}, "ground_state": {"method": "r²SCAN", "program": "dft", "energy_above_hull_meV_per_atom": 113, "magnetic_order": "none"}, "notes_on_the_results": {"notes": ["The plasma frequency is 1.88 eV at 4° from c, 1.59 along b and 1.35 at 4° from the normal to the bc plane, with a root mean square of 1.62. On their own k-mesh, these sums have 0.69 states per eV and atom at the Fermi level.", "The resistivity times λ is 31.2 × 10⁻¹⁶ Ω m² at 2° from c, 40.8 along b and 53.3 at 2° from the normal to the bc plane, with a harmonic mean of 39.8."]}, "run_times": {"this_property": ["r²SCAN single point with band energies, 5 runs (11 atoms, 144 k-points): from 14 s (bands at 72 k-points) to 36 s (bands at 320 k-points) on 16 vCPUs, summing to 1.8 min.", "BoltzTraP2, band interpolation and Boltzmann transport, 3 runs (11 atoms, 8 bands): from 2 s (72 irreducible k-points) to 5 s (516 irreducible k-points) on 4 vCPUs (AMD EPYC), summing to 10 s.", "Together these used 29 vCPU-minutes."]}}